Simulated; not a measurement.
{"formula": "Er2SiO5", "space_group": "C2/c", "property": "Bader charges", "method": {"name": "r²SCAN, with Bader's analysis of the density", "program": "our DFT code", "known_error": "In our tests on ten compounds of lanthanides with 4f in the core, our DFT code's charge on the lanthanide was 0.03 to 0.08 e higher than VASP's, and no other element's differed by more."}, "notes": ["Sites are numbered by element in the order of the structure's list, and are given only where an element's atoms differ by 0.05 e or more.", "A Bader charge is not an oxidation state: in a salt it's usually smaller, and in an alloy it also counts how the atoms share the space.", "Our own script averages the atoms' charges, and gives any maximum of the density on a bond between two like atoms of a non-metal or metalloid to those atoms.", "The remaining notes are on the crystal's structure and ground state.", "Er is calculated as trivalent, with its 4f electrons held in the core, so their moment and levels are left out. Its PAW file is pslibrary's, regenerated with an added f projector that was set by agreement with VASP.", "The gap in r²SCAN is usually too narrow, but the 4f levels that are left out, above all Pr's and Tb's, can really lie inside a wide gap, and make the real one narrower still."], "structure": {"cell": {"a": 14.332, "b": 6.659, "c": 10.281, "beta": 122.24}, "sites": [["Er", "8f", 0.0365, 0.244, 0.465], ["Er", "8f", 0.1405, 0.1255, 0.835], ["Si", "8f", 0.1819, 0.4083, 0.3079], ["O", "8f", 0.0182, 0.0968, 0.8983], ["O", "8f", 0.0888, 0.4982, 0.1404], ["O", "8f", 0.1188, 0.2102, 0.3206], ["O", "8f", 0.2012, 0.4318, 0.9396], ["O", "8f", 0.2025, 0.1478, 0.675]], "relaxed_in": "r²SCAN", "starting_structure": "a calculated one from the Materials Project"}, "values": {"mean_charges_e": {"Er": 2.24, "Si": 3.31, "O": -1.56}, "charges_of_unlike_sites_e": {"O1": -1.41, "O2": -1.59, "O3": -1.6, "O4": -1.59, "O5": -1.6}, "mean_basin_volumes_Å3": {"Er": 12.8, "Si": 2.8, "O": 15.1}}, "ground_state": {"method": "r²SCAN", "program": "our DFT code", "energy_above_hull_meV_per_atom": 0, "magnetic_order_without_4f_moments": "none"}, "run_times": {"this_property": ["Our DFT code, r²SCAN single point with Bader charges (32 atoms, 108 k-points): 25 s on 16 vCPUs (AMD EPYC)."]}}